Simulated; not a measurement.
{"formula": "ZrCuSiAs", "space_group": "P4/nmm", "property": "phonon-limited electrical resistivity", "method": {"name": "Harmonic phonons and their coupling to the electrons by linear response in r²SCAN, without spin–orbit coupling, and then the Boltzmann equation, whose result our own script scales to the converged plasma energy", "program": "dft", "known_error": "In our tests it gave 0.35 to 1.6 times the measured resistivities of 37 compounds, and typically 0.85 times."}, "notes": ["The mesh of phonons stands for a supercell 14 Å wide. The electrons' smearing of 0.4 eV, with which the phonons were calculated, can hide a weak charge-density wave. For the sums over the Fermi surface, the phonons and their coupling were interpolated onto a much denser mesh.", "The resistivity that is given without an axis is the inverse of the conductivity's mean over directions, the mean free path is a mean too, and the plasma energy a root mean square.", "In our tests on 20 superconductors, λ in r²SCAN was typically 1.5 times the value inferred from experiment."], "caution": "Some of these results are doubtful; see the notes after them.", "values": {"resistivity_300K_microohm_cm": 18, "resistivity_by_axis_300K_microohm_cm": {"a": 14, "c": 45}, "resistivity_rise_300K_percent_per_K": 0.4, "resistivity_77K_microohm_cm": 1.6, "resistivity_of_8nm_wire_along_best_of_three_axes_300K_microohm_cm": 49, "current_weighted_mean_free_path_300K_nm": 19, "drude_lifetime_300K_fs": 25, "electronic_thermal_conductivity_by_wiedemann_franz_300K_W_per_m_K": 42, "plasma_energy_eV": 3.3, "plasma_energy_by_axis_eV": {"a": 3.8, "c": 2.1}, "root_mean_square_fermi_speed_1e6_m_per_s": 0.68, "states_of_both_spins_at_fermi_level_per_eV_per_atom": 0.15, "electron_phonon_coupling_lambda": 0.18, "transport_electron_phonon_coupling": 0.18, "phonon_energy_below_which_half_of_the_transport_coupling_lies_meV": 29, "phonon_energy_below_which_half_of_the_resistivity_at_77K_lies_meV": 21}, "structure": {"origin_choice": 2, "cell": {"a": 3.65, "c": 9.707}, "sites": [["Zr", "2c", 0.25, 0.25, 0.2785], ["Cu", "2a", 0.75, 0.25, 0], ["Si", "2b", 0.75, 0.25, 0.5], ["As", "2c", 0.25, 0.25, 0.8245]], "relaxed_in": "r²SCAN", "starting_structure": "a calculated one from the Materials Project"}, "ground_state": {"method": "r²SCAN", "program": "dft", "energy_above_hull_meV_per_atom": 14, "magnetic_order": "none"}, "notes_on_the_results": {"notes": ["In μΩ cm, the resistivity is 1207 times the transport coupling, λ_tr, over the square of the plasma energy in eV, times 0.90 for how fully 300 K excites the phonons, and times 0.98 for the rest: the current favours the states that scatter least, and the bands change within kT of the Fermi level. The rise with temperature and the value at 77 K are by Ziman's formula, which at 77 K lay 10 to 80% above the full Boltzmann equation in our tests.", "The wire is a square one along a, the best of three directions at right angles, whose walls scatter every electron diffusely. Wires in other directions may differ: in our two tests on cubic metals, they gave up to 7% more in NiAl, and about twice as much in ReO₃.", "The mean free path isn't scaled to the converged plasma energy, and its convergence with the mesh for the Fermi surface wasn't checked. With an eighth of the points on the mesh for the Fermi surface, the resistivity comes out within 1%, and the wire's differs by under 1%. The full mesh's density of states is within 3% of the converged one. The phonons' own mesh wasn't refined. At q = (0, 0, 0.5), q = (0.5, 0, 0.5) and q = (0.5, 0.5, 0.5) in the reciprocal axes of the cell that is given, where a distortion would double the primitive cell, the phonons are merely interpolated, so an instability there could be missed."]}, "run_times": {"this_property": ["r²SCAN single point, 2 runs (8 atoms): 7 s (100 k-points) and 15 s (726 k-points) on 4 vCPUs (AMD EPYC).", "r²SCAN relaxation, 2 runs (8 atoms, 5 steps): 12 s (128 k-points) and 17 s (294 k-points) on 4 vCPUs (AMD EPYC).", "r²SCAN DFPT electron–phonon coupling with its ground state, Boltzmann resistivity and Eliashberg equations (8 atoms, 128 k-points, 16-point q-mesh, 3,456-point fine k- and q-mesh): 9.4 min on 60 vCPUs (AMD EPYC).", "Together these used 9.4 vCPU-hours."]}}